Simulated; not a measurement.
{"formula": "Cu2InAlTe4", "space_group": "I-4", "property": "phonon spectrum", "method": {"name": "harmonic phonons by finite displacements in r²SCAN+rVV10", "program": "The DFT code for the forces and phonopy 4.13 for the interpolation, with our own scripts for the force constants and sums", "known_error": "In our tests of r²SCAN on insulators without moments, the highest optical frequency at Γ, without any longitudinal shift, was typically 1.3% from the measured one (91 crystals) and the entropy at 298 K 1.2% (62), with nine in ten within about 6 and 4%, but one soft polar mode was 30% too low."}, "notes": ["The force constants are from frozen waves at 4 distinct wavevectors, on a superlattice that is at least 12 Å across.", "The LO–TO splitting is from Born charges and ε∞ found by perturbation theory with r²SCAN.", "The optical frequencies at Γ are without the shift of the longitudinal modes.", "The sums over the modes are given whether or not the crystal survives to each temperature, and leave out anharmonicity and thermal expansion.", "An instability between the calculated wavevectors could be missed, as could a weak one to a uniform strain.", "The Debye temperature is that of a Debye spectrum with the same mean frequency, and can lie far from the usual one, which rests on the sound waves.", "The dispersion's lines are in the reciprocal axes of the conventional cell, and run from Γ up to the wave that doubles the primitive cell. A point with * is interpolated, which is least sure for the lowest branches, and can make a real mode imaginary. At ζ = 0 the longitudinal modes have their shift for that direction.", "Wavevectors q are in the reciprocal axes of the conventional cell.", "The values leave out spin–orbit coupling.", "The remaining notes are on the crystal's structure and ground state.", "r²SCAN+rVV10 puts Cu's and Ag's filled d levels too high, so such a compound's gap is typically 0.6 to 1.1 eV too narrow, and can close.", "With spin–orbit coupling a gap in r²SCAN+rVV10 is usually too narrow, so it needn't be nearer the real one than the gap without."], "values": {"has_imaginary_modes": false, "highest_frequency_cm-1": 315, "optical_frequencies_at_gamma_cm-1": [54, 54, 67, 73, 73, 81, 134, 134, 143, 143, 146, 155, 167, 167, 168, 173, 173, 183, 296, 303, 303], "highest_longitudinal_frequency_at_gamma_cm-1": 313, "frequencies_at_zone_boundary_cm-1": {"q = (1/2, 1/2, 0)": [39, 40, 40, 45, 47, 51, 70, 73, 113, 114, 131, 134, 153, 154, 160, 161, 168, 172, 174, 175, 181, 299, 306, 315], "q = (0, 0, 1)": [42, 42, 49, 49, 53, 58, 58, 64, 89, 98, 145, 147, 147, 147, 162, 167, 167, 174, 174, 176, 181, 306, 310, 310], "q = (1/2, 0, 1/2)": [46, 47, 53, 56, 59, 65, 78, 78, 98, 101, 124, 130, 148, 153, 160, 165, 168, 171, 172, 181, 182, 287, 309, 312]}, "dispersion_cm-1": {"(ζ, 0, 0)": {"ζ = 0": [0, 0, 0, 54, 54, 67, 73, 73, 81, 134, 134, 143, 143, 146, 155, 167, 168, 168, 173, 179, 183, 296, 303, 313], "ζ = 1/4*": [27, 32, 47, 56, 58, 63, 69, 74, 82, 125, 129, 140, 147, 150, 154, 166, 168, 170, 172, 180, 183, 291, 305, 313], "ζ = 1/2*": [46, 47, 50, 53, 65, 70, 74, 77, 92, 110, 117, 134, 145, 155, 160, 165, 168, 170, 173, 181, 182, 287, 309, 312], "ζ = 3/4*": [47, 48, 51, 54, 56, 62, 65, 70, 95, 103, 126, 140, 146, 156, 162, 167, 168, 173, 175, 178, 179, 297, 310, 311], "ζ = 1": [42, 42, 49, 49, 53, 58, 58, 64, 89, 98, 145, 147, 147, 147, 162, 167, 167, 174, 174, 176, 181, 306, 310, 310]}, "(ζ, ζ, 0)": {"ζ = 0": [0, 0, 0, 54, 54, 67, 73, 73, 81, 134, 134, 143, 143, 146, 155, 167, 168, 168, 173, 179, 183, 296, 303, 313], "ζ = 1/8*": [17, 22, 36, 54, 58, 64, 70, 73, 82, 129, 131, 142, 146, 148, 153, 166, 168, 170, 174, 178, 184, 293, 305, 312], "ζ = 1/4*": [30, 41, 51, 53, 60, 64, 68, 73, 80, 125, 130, 135, 150, 151, 153, 166, 168, 171, 174, 176, 184, 292, 308, 311], "ζ = 3/8*": [40, 44, 44, 49, 55, 55, 64, 75, 96, 125, 129, 133, 151, 154, 157, 165, 167, 171, 174, 175, 182, 296, 307, 313], "ζ = 1/2": [39, 40, 40, 45, 47, 51, 70, 73, 113, 114, 131, 134, 153, 154, 160, 161, 168, 172, 174, 175, 181, 299, 306, 315]}, "(0, 0, ζ)": {"ζ = 0": [0, 0, 0, 54, 54, 68, 73, 73, 81, 134, 134, 143, 143, 146, 156, 167, 167, 173, 173, 175, 185, 303, 303, 306], "ζ = 1/4*": [14, 14, 25, 54, 54, 66, 71, 71, 79, 135, 136, 140, 143, 143, 159, 167, 167, 173, 173, 175, 184, 304, 304, 306], "ζ = 1/2*": [27, 27, 49, 53, 53, 61, 66, 66, 74, 127, 139, 141, 145, 145, 161, 167, 167, 173, 173, 176, 182, 306, 307, 307], "ζ = 3/4*": [37, 37, 51, 51, 56, 61, 61, 65, 75, 112, 143, 146, 147, 147, 162, 167, 167, 174, 174, 176, 181, 306, 309, 309], "ζ = 1": [42, 42, 49, 49, 53, 58, 58, 64, 89, 98, 145, 147, 147, 147, 162, 167, 167, 174, 174, 176, 181, 306, 310, 310]}}, "density_of_states": {"bin_width_cm-1": 20, "percent_of_modes": [0, 3, 18, 13, 2, 4, 9, 12, 22, 4, 0, 0, 0, 0, 4, 9]}, "mean_frequency_cm-1": 139, "mean_frequency_by_element_cm-1": {"Cu": 124, "In": 118, "Al": 277, "Te": 116}, "debye_temperature_of_the_mean_frequency_K": 266, "widest_gap_cm-1": 102, "branch_groups": [{"branches": 21, "range_cm-1": [0, 185], "kinetic_energy_percent": {"Te": 56, "Cu": 29, "In": 14}}, {"branches": 3, "range_cm-1": [287, 315], "kinetic_energy_percent": {"Al": 88, "Te": 11}}], "zero_point_energy_meV_per_atom": 25.8, "vibrational_free_energy_meV_per_atom": {"50 K": 25, "100 K": 18, "200 K": -7, "298 K": -43, "600 K": -198, "1000 K": -463}, "vibrational_entropy_J_per_K_mol_atoms": {"50 K": 6.7, "100 K": 16.6, "200 K": 30.8, "298 K": 40.1, "600 K": 57.1, "1000 K": 69.7}, "isochoric_heat_capacity_J_per_K_mol_atoms": {"50 K": 10.4, "100 K": 17.8, "200 K": 22.5, "298 K": 23.8, "600 K": 24.6, "1000 K": 24.8}, "isochoric_specific_heat_at_298_K_J_per_g_K": 0.244, "mean_on_site_force_constant_N_per_m": {"Cu": 66, "In": 119, "Al": 131, "Te": 128}, "rms_displacement_along_one_axis_at_298_K_Å": {"Cu": 0.131, "In": 0.116, "Al": 0.11, "Te": 0.106}, "rms_displacement_along_one_axis_at_0_K_Å": {"Cu": 0.052, "In": 0.042, "Al": 0.054, "Te": 0.039}, "rms_displacement_by_axis_at_298_K_Å": {"Cu": {"c": 0.128, "perpendicular to c": 0.132}, "In": {"c": 0.116, "perpendicular to c": 0.116}, "Al": {"c": 0.109, "perpendicular to c": 0.11}, "Te": {"c": 0.106, "perpendicular to c": 0.105}}}, "structure": {"cell": {"a": 6.106, "c": 12.182}, "sites": [["Cu", "2a", 0, 0, 0], ["Cu", "2c", 0, 0.5, 0.25], ["In", "2b", 0, 0, 0.5], ["Al", "2d", 0, 0.5, 0.75], ["Te", "8g", 0.2286, 0.2372, 0.1303]], "relaxed_in": "r²SCAN+rVV10", "starting_structure": "a calculated one, made by putting other elements into a structure from the Materials Project or the Crystallography Open Database and relaxing it with the learned potential PET-OMat"}, "ground_state": {"method": "r²SCAN+rVV10", "program": "dft", "energy_above_hull_meV_per_atom": 2, "magnetic_order": "none"}, "notes_on_the_results": {"notes": ["The zone's boundary is listed only where a wave doubles the cell. The softest mode there has 55% of its kinetic energy on Te, 28% on In and 16% on Cu, and moves the atoms mostly perpendicular to c."]}, "run_times": {"this_property": ["r²SCAN+rVV10 single point (8 atoms, 256 k-points): 32 s on 4 vCPUs (AMD EPYC).", "r²SCAN+rVV10 single point, 58 runs: from 14 s (8 atoms, 256 k-points) to 62 s (16 atoms, 128 k-points) on 16 vCPUs (AMD EPYC), summing to 32 min.", "r²SCAN DFPT permittivity and Born charges with their ground state (8 atoms, 5×5×5 k-mesh, 7×7×7 k-mesh for the density and further k-points of its own for the field's response): 54 s on 16 vCPUs (AMD EPYC).", "phonopy, phonon spectrum and thermal properties from given force constants (8 atoms): 4 s on 4 vCPUs (AMD EPYC).", "phonopy, phonon density of states from given force constants (8 atoms): 3 s on 4 vCPUs (AMD EPYC).", "phonopy, phonon dispersion from given force constants (8 atoms): 2 s on 4 vCPUs (AMD EPYC).", "Together these used 8.9 vCPU-hours."]}}